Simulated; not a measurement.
{"formula": "GaSF", "space_group": "Pnnm", "property": "effective masses", "method": {"name": "r²SCAN+rVV10 without spin–orbit coupling or phonons, as the bare bands' conductivity masses, averaged over each edge's carriers at 300 K", "program": "The DFT code and BoltzTraP2 26.3.1", "known_error": "In our tests against HSE06 with spin–orbit coupling, r²SCAN's mean masses were 8% off for the electrons of 12 semiconductors and 13% off for the holes of nine, which were mostly too light."}, "notes": ["The layers lie in the ac plane.", "A carrier's mass is the harmonic mean over directions.", "The distance to the next band is the least at one k-point, among the states within 0.1 eV of the edge.", "The remaining notes are on the crystal's structure and ground state.", "The gap in r²SCAN+rVV10 is typically 20 to 30% too narrow, by our tests."], "structure": {"cell": {"a": 5.006, "b": 11.326, "c": 3.642}, "sites": [["Ga", "4g", 0.049, 0.1691, 0], ["S", "4g", 0.179, 0.6518, 0], ["F", "4g", 0.2158, 0.935, 0]], "relaxed_in": "r²SCAN+rVV10", "starting_structure": "a calculated one from the Open Quantum Materials Database"}, "values": {"electron_mass_mₑ": 0.36, "electron_masses_by_direction_mₑ": {"along c": 0.25, "along a": 0.44, "along b": 0.49}, "electron_mass_within_layers_mₑ": 0.32, "electron_density_of_states_mass_mₑ": 0.36, "effective_density_of_conduction_states_at_300_K_per_cm3": 5.5e+18, "conduction_bottom_at": "Γ", "distance_to_the_next_conduction_band_eV": 0.48, "hole_mass_mₑ": 1.4, "hole_masses_by_direction_mₑ": {"along b": 0.59, "along a": 4.5, "along c": 7.1}, "hole_mass_within_layers_mₑ": 5.5, "hole_density_of_states_mass_mₑ": 2.9, "effective_density_of_valence_states_at_300_K_per_cm3": 1.2e+20, "valence_top_at": "Γ", "distance_to_the_next_valence_band_eV": 0.29}, "ground_state": {"method": "r²SCAN+rVV10", "program": "dft", "energy_above_hull_meV_per_atom": 106, "magnetic_order": "none"}, "run_times": {"this_property": ["r²SCAN+rVV10 single point with band energies, 6 runs (12 atoms, 48 k-points): from 4 s (bands at 56 k-points) to 13 s (bands at 320 k-points) on 16 vCPUs, summing to 54 s.", "BoltzTraP2, band interpolation and Boltzmann transport (12 atoms, 4 bands, 588 irreducible k-points): 21 s on 4 vCPUs (AMD EPYC).", "Together these used 16 vCPU-minutes."]}}